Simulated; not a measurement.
{"formula": "Li2SnVBr6", "space_group": "R3", "property": "relaxed structure and formation energy", "method": {"name": "r²SCAN+U+rVV10 (U = 1 eV on V)", "program": "dft", "known_error": "On oxides and halides with a U in our tests, it missed measured formation enthalpies by 0.03 eV per atom and volumes by 2% on average. Its competing phases and elements may have used any of our builds. Put on one zero, their energies agreed within 0.13 meV per atom in nine of ten, but about one magnetic run in fifty ended in another state."}, "notes": ["A learned potential took the relaxation's first steps, and DFT finished it. No distortion of lower symmetry was looked for, except any that an order of spins or orbitals brings, so the crystal may be unstable against one.", "The values with spin–orbit coupling rest on a further run, with no atom moved and the spins started along c. All the others leave it out.", "The hull is built from a list of measured and predicted phases of these elements, in the same method. Most of those were relaxed by a learned potential and then loosely by DFT, which in a few left the potential's cell as it was.", "The energies of the metals with a U, and of O₂, F₂ and Cl₂, each have a shift that is fitted to measured formation enthalpies.", "A label such as Li1 counts that element's sites, in the structure's order.", "Our list of phases has no other structure of this formula, so none was compared.", "Its gap is called direct or indirect in the zone of the magnetic cell, which is twice as large as the crystal's primitive cell and folds its bands.", "In our tests on five chlorides and bromides, the gap in r²SCAN with a U was up to 1.5 eV too narrow.", "r²SCAN+U+rVV10 can choose the wrong magnetic order, or give one to a crystal that really has none."], "values": {"formation_energy_eV_per_atom": -1.257, "energy_above_hull_meV_per_atom": 50, "band_gap_eV": 2.75, "gap_is_direct": true, "least_direct_gap_eV": 2.75, "density_g_per_cm3": 4.25, "volume_Å3_per_atom": 25.9, "magnetic_order": "antiferromagnetic", "kind_of_order_is_decided_in_this_method": true, "net_moment_μB_per_formula_unit": 0.0, "formation_energy_with_spin_orbit_eV_per_atom": -1.25, "band_gap_with_spin_orbit_eV": 2.69, "dimensions_of_bonding": 3, "is_polar": true, "nearest_neighbours_Å": {"Li–Br": 2.64, "V–Br": 2.65, "Sn–Br": 2.93}, "neighbours": {"Li1": "6 Br (3 at 2.64 and 3 at 2.81 Å) [LiBr₆ octahedron, angles 83 to 94°]", "Li2": "6 Br (3 at 2.67 and 3 at 2.85 Å) [LiBr₆ octahedron, angles 78 to 97°]", "Sn": "6 Br (3 at 2.93 and 3 at 3.00 Å) [SnBr₆ octahedron, angles 83 to 100°]", "V": "6 Br (3 at 2.65 and 3 at 2.67 Å) [VBr₆ octahedron, angles 86 to 96°]", "Br1": "2 Li at 2.67 and 2.81 Å, 1 V at 2.67 Å and 1 Sn at 3.00 Å", "Br2": "2 Li at 2.64 and 2.85 Å, 1 V at 2.65 Å and 1 Sn at 2.93 Å"}, "shortest_distances_of_other_pairs_Å": {"Li–Sn": 3.57, "Li–V": 3.6}, "lowest_mixture_of_other_formulas": [{"formula": "Li6VBr8", "space_group": "Fm-3m", "share_of_atoms": 0.5, "formation_energy_eV_per_atom": -1.631, "structure_is_by_analogy": true}, {"formula": "SnBr2", "space_group": "Pnma", "share_of_atoms": 0.3, "formation_energy_eV_per_atom": -0.832, "structure_is_from": "the Materials Project"}, {"formula": "VBr2", "space_group": "P-3m1", "share_of_atoms": 0.2, "formation_energy_eV_per_atom": -1.209, "structure_is_from": "the Materials Project"}], "energy_above_that_mixture_meV_per_atom": 50}, "structure": {"cell": {"a": 6.876, "c": 18.978}, "sites": [["Li", "3a", 0, 0, 0], ["Li", "3a", 0, 0, 0.4902], ["Sn", "3a", 0, 0, 0.1879], ["V", "3a", 0, 0, 0.6797], ["Br", "9b", 0.0008, 0.3328, 0.7523], ["Br", "9b", 0.0145, 0.6305, 0.2596]], "relaxed_in": "r²SCAN+U+rVV10 (U = 1 eV on V)", "before_relaxation": {"source": "a calculated one from the Alexandria database", "space_group": "R3", "cell": {"a": 6.957, "c": 19.197}, "sites": [["Li", "3a", 0, 0, 0], ["Li", "3a", 0, 0, 0.4909], ["Sn", "3a", 0, 0, 0.1874], ["V", "3a", 0, 0, 0.6796], ["Br", "9b", 0.0038, 0.3288, 0.7523], ["Br", "9b", 0.0208, 0.6352, 0.2611]]}}, "notes_on_the_results": {"notes": ["The lowest orders that were compared lie within 1 meV per magnetic atom of each other, so in this method the crystal would order only below about 10 K, if at all, unless other pairs of spins couple more strongly.", "Through its 6 Br, Li1 shares a face with 1 Sn, edges with 3 V, and corners with 6 Li (Li–Br–Li 130 to 142°) and 3 Sn. Through its 6 Br, Li2 shares a face with 1 V, edges with 3 Sn, and corners with 6 Li (Li–Br–Li 130 to 142°) and 3 V. Through its 6 Br, Sn shares a face with 1 Li, edges with 3 Li, and corners with 3 Li and 6 V. Through its 6 Br, V shares a face with 1 Li, edges with 3 Li, and corners with 3 Li and 6 Sn.", "The formation energy is relative to bcc Li, grey Sn, V's fitted energy and solid Br₂.", "Occupations of the d shells' natural orbitals, out of 1 for each spin, with U = 1 eV on V: V, majority 0.99 × 3, 0.16 × 2 and minority 0.13 × 2, 0.03 × 3."]}, "run_times": {"relaxation_and_ground_state": ["The learned potential PET-OMat, first guess at the structure, which DFT may not use (10 atoms): 6 s on 4 vCPUs (AMD EPYC).", "r²SCAN+U+rVV10 single point, 4 runs (spin-polarised): from 9 s (10 atoms, 3×3×3 k-mesh, light settings) to 24 s (10 atoms, 50 k-points) on 4 vCPUs (Intel Xeon), summing to 58 s.", "r²SCAN+U+rVV10 single point, 4 runs (spin-polarised): from 7 s (20 atoms, 16 k-points, light settings) to 19 s (20 atoms, 98 k-points) on 16 vCPUs (Intel Xeon), summing to 52 s.", "r²SCAN+U+rVV10 relaxation (10 atoms, 50 k-points, spin-polarised, 6 steps): 18 s on 16 vCPUs (Intel Xeon).", "r²SCAN+U+rVV10 single point (10 atoms, 3×3×3 k-mesh, light settings): 18 s on 4 vCPUs (Intel Xeon).", "r²SCAN+U+rVV10 single point with band energies, 3 runs (20 atoms, spin-polarised): from 10 s (16 k-points, bands at 8 k-points) to 54 s (98 k-points, bands at 33 k-points) on 16 vCPUs (Intel Xeon), summing to 86 s.", "r²SCAN+U+rVV10+SOC single point with band energies (20 atoms, 16 k-points, bands at 8 k-points): 31 s on 16 vCPUs (Intel Xeon).", "Together these used 55 vCPU-minutes."]}}